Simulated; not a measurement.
{"formula": "Fr2NaMoF6", "space_group": "Fm-3m", "property": "electric field gradients and quadrupole couplings", "method": {"name": "r²SCAN+U (U = 2.7 eV on Mo)", "program": "dft", "known_error": "In our tests on 74 crystals, none a known magnet or with a U, 83 quadrupole couplings lay typically 10% from the measured ones, but small ones can be far off, and in four salts with nearly degenerate d orbitals Fe's Mössbauer splittings were mostly 1.6 to 3 times too large."}, "notes": ["The gradients are for atoms at rest. Vzz is the tensor's principal value of largest size.", "The gradients are those of the magnetic state, whose order, uneven filling of the orbitals or slight distortion can give a site a gradient or an asymmetry that the structure's symmetry forbids. Where it makes a site's atoms differ, the largest is given.", "The values leave out spin–orbit coupling.", "The remaining notes are on the crystal's structure and ground state.", "Nearly all the compounds of Fr from which the hull is built are copies of like elements' compounds, so a missing competing phase is likelier than usual.", "The gap in r²SCAN+U may be too narrow, but a U on Mo or W can also open a gap in a crystal that is really a metal.", "r²SCAN+U can choose the wrong magnetic order, or give one to a crystal that really has none."], "caution": "The crystal's structure or ground state is in some doubt; see the notes after the results.", "structure": {"cell": {"a": 8.978}, "sites": [["Fr", "8c", 0.25, 0.25, 0.25], ["Na", "4a", 0, 0, 0], ["Mo", "4b", 0.5, 0.5, 0.5], ["F", "24e", 0.268, 0, 0]], "relaxed_in": "r²SCAN+U (U = 2.7 eV on Mo)", "starting_structure": "a guess, made by putting other elements into another crystal's structure, with its cell estimated from like compounds, by learned potentials and a fit to DFT's volumes"}, "values": {"sites": {"Fr": {"Vzz_1e21_V_per_m2": 0.0}, "Na": {"Vzz_1e21_V_per_m2": 0.0}, "Mo": {"Vzz_1e21_V_per_m2": 0.0}, "F": {"Vzz_1e21_V_per_m2": 8.01, "asymmetry": 0.0, "Vzz_axis": "along ⟨100⟩ (towards a neighbouring Mo)"}}}, "ground_state": {"method": "r²SCAN+U", "program": "dft", "energy_above_hull_meV_per_atom": 0, "magnetic_order": "ferromagnetic", "kind_of_order_is_decided_in_this_method": false}, "notes_on_the_results": {"notes": ["Among the atoms of F, Vzz lies along 3 different directions.", "By Löwdin's projections, F's p orbital along the axis of Vzz holds 1.83 electrons, and the two across it 1.95 each on average. These counts move charge from anions to cations, so they compare only between sites with like neighbours, and to about 0.03 electron. In our tests an imbalance of under 0.2 electron followed the gradient poorly.", "The remaining notes are on the crystal's structure and ground state.", "The magnetic order is undecided, since the lowest states are too close to rank with confidence.", "The gap depends on the order: in r²SCAN+U and on the same k-points, another state, with opposed spins and no net moment, has a gap that is 0.11 eV wider."]}, "run_times": {"this_property": ["r²SCAN+U single point with electric field gradients (10 atoms, 6×6×6 k-mesh, spin-polarised): 28 s on 4 vCPUs (Intel Xeon).", "r²SCAN+U single point (10 atoms, 6×6×6 k-mesh, spin-polarised): 26 s on 4 vCPUs (Intel Xeon).", "Together these used 3.6 vCPU-minutes."]}}